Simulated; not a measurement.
{"formula": "InCrF6", "space_group": "R-3", "property": "lattice thermal conductivity", "of": {"temperature_K": 600}, "method": {"name": "the phonons' Boltzmann equation with three-phonon, four-phonon and isotope scattering but none by spins, and wave-like tunnelling between branches, on forces from r²SCAN+U", "program": "The DFT code, phono3py 4.13 and FourPhonon 1.3, with our own scripts for the force constants", "known_error": "In our test of r²SCAN near 300 K on 7 crystals with such strongly damped phonons, it was typically a factor of 1.4 from the measured value, and mostly too low. None of those was a metal or a magnet, or held hydrogen."}, "notes": ["The crystal is taken as perfectly ordered, and any mixing of its elements on one kind of site, as in a solid solution, would usually lower the conductivity, and greatly if their masses differ widely.", "The conductivity is a mean over directions, for the perfect lattice as it is at 0 K, whether or not that survives to this temperature.", "The force constants were fitted to the forces in 170 randomly displaced supercells, with Born charges found by perturbation theory with PBEsol+U, on the crystal as relaxed in that, with a U of 2.8 eV on Cr.", "The forces are those of the ferromagnetic state that was calculated, at 0 K. Heat that the spins carry is left out, and so is their scattering of phonons. That scattering would lower the lattice's part, above all where the spins are disordered. In our test at 300 K, MnF₂, MnO and MnTe, and NiO and Fe₂O₃ with a U, came out at 0.7 to 1.4 times their measured conductivities, but Cr₂O₃ at 3.4 times.", "The strongest bonds set the cubic forces' share, which says little of a loosely held atom.", "The carriers' medians are weighted by the heat that each mode carries, and that of the free path needn't be the product of the other two. These medians follow whichever modes still carry the heat, so more scattering can raise them.", "Branches are counted from the lowest at each wavevector.", "The phonons' mesh has 1,089 wavevectors, and a listed mode's share of the heat is that of all its equivalent wavevectors together. The modes nearest Γ also stand for the longer waves that the mesh misses, so their shares, and those of the lowest frequencies, depend on the mesh. The four-phonon rates are sampled at random, so the lifetime and share of a mode that is scattered mostly that way can be far off.", "Tunnelling between branches is in the conductivity, and is left out of the shares of the heat and of the medians.", "The heat capacity and the diffusivity too are the vibrations' alone.", "Wavevectors q are in the reciprocal axes of the conventional cell.", "The remaining notes are on the crystal's structure and ground state.", "In our tests on five chlorides and bromides, the gap in r²SCAN with a U was up to 1.5 eV too narrow. We have tested no fluoride, whose gap may be several eV too narrow.", "r²SCAN+U can choose the wrong magnetic order, or give one to a crystal that really has none."], "caution": "Some of these results are doubtful; see the notes after them.", "structure": {"cell": {"a": 5.101, "c": 13.919}, "sites": [["In", "3a", 0, 0, 0], ["Cr", "3b", 0, 0, 0.5], ["F", "18f", 0.0171, 0.3747, 0.2466]], "relaxed_in": "r²SCAN+U (U = 1 eV on Cr)", "starting_structure": "a calculated one, made by putting other elements into a structure from the Materials Project or the Crystallography Open Database and relaxing it with the learned potential PET-OMat"}, "values": {"conductivity_W_per_m_K": 3.1, "conductivity_by_axis_W_per_m_K": {"a": 2.8, "b": 2.8, "c": 3.9}, "isotopically_pure_conductivity_W_per_m_K": 3.2, "conductivity_in_100_nm_grains_W_per_m_K": 2.6, "conductivity_by_axis_within_one_100_nm_grain_W_per_m_K": {"a": 2.4, "b": 2.4, "c": 3.2}, "frequency_below_which_heat_is_carried_in_100_nm_grains_cm-1": {"50%": 62, "90%": 213}, "percent_of_heat_by_the_lowest_three_branches_in_100_nm_grains": 84, "lattice_thermal_diffusivity_mm2_per_s": 1.0, "isochoric_heat_capacity_MJ_per_m3_K": 3.0, "heat_carriers": {"median_free_path_nm": 12, "median_speed_km_per_s": 3.0, "median_lifetime_ps": 3.9, "percent_of_heat_capacity_that_carries_half_the_heat": 1.3}, "frequency_below_which_heat_is_carried_cm-1": {"50%": 55, "90%": 167}, "percent_of_heat_by_frequency_cm-1": {"0 to 50": 45, "50 to 100": 39, "100 to 150": 4, "150 to 200": 3, "200 to 250": 1, "250 to 300": 1, "300 to 350": 1, "350 to 400": 2, "over 400": 3}, "percent_of_heat_by_branch": {"1": 37, "2": 34, "3": 16, "4": 0, "5": 1, "6": 2, "7 to 24": 11}, "modes_that_carry_the_most_heat": [{"branch": 2, "at": "q = (1/11, 0, 0)", "equivalent_wavevectors": 6, "frequency_cm-1": 20, "speed_km_per_s": 4.2, "lifetime_ps": 26, "percent_of_heat": 5.9}, {"branch": 1, "at": "q = (1/11, 0, 0)", "equivalent_wavevectors": 6, "frequency_cm-1": 17, "speed_km_per_s": 3.8, "lifetime_ps": 27, "percent_of_heat": 5.1}, {"branch": 2, "at": "q = (0, 1/11, 1/3)", "equivalent_wavevectors": 6, "frequency_cm-1": 26, "speed_km_per_s": 3.6, "lifetime_ps": 20, "percent_of_heat": 3.4}, {"branch": 3, "at": "q = (1/11, 0, 0)", "equivalent_wavevectors": 6, "frequency_cm-1": 29, "speed_km_per_s": 5.0, "lifetime_ps": 9.6, "percent_of_heat": 3.2}, {"branch": 1, "at": "q = (0, 1/11, 1/3)", "equivalent_wavevectors": 6, "frequency_cm-1": 22, "speed_km_per_s": 2.5, "lifetime_ps": 21, "percent_of_heat": 1.8}, {"branch": 3, "at": "q = (0, 0, 1/3)", "equivalent_wavevectors": 2, "frequency_cm-1": 37, "speed_km_per_s": 4.5, "lifetime_ps": 11, "percent_of_heat": 1.3}, {"branch": 1, "at": "q = (1/11, 0, 1/3)", "equivalent_wavevectors": 6, "frequency_cm-1": 20, "speed_km_per_s": 1.9, "lifetime_ps": 27, "percent_of_heat": 1.3}, {"branch": 3, "at": "q = (1/11, 0, 1/3)", "equivalent_wavevectors": 6, "frequency_cm-1": 47, "speed_km_per_s": 4.6, "lifetime_ps": 4.4, "percent_of_heat": 1.2}], "heat_capacity_weighted_anharmonic_linewidth_percent_of_frequency": 6.1, "cubic_forces_at_classical_thermal_displacements_percent_of_harmonic": 27, "four_phonon_percent_of_heat_carrying_phonons_scattering": 19, "tunnelling_percent_of_conductivity": 15}, "ground_state": {"method": "r²SCAN+U", "program": "dft", "energy_above_hull_meV_per_atom": 0, "magnetic_order": "ferromagnetic", "kind_of_order_is_decided_in_this_method": false}, "notes_on_the_results": {"notes": ["The conductivity would be 21% higher without four-phonon scattering, and unchanged in the relaxation-time approximation.", "Our own correction for the longest sound waves, which phono3py's mesh samples poorly, gives 9% of the conductivity.", "The grains' walls are taken to scatter every phonon. The conductivity in grains includes 0.46 W/(m K) of tunnelling, which was calculated again with the walls' scattering added to the modes' widths. The values by axis within one grain include tunnelling.", "Tunnelling isn't calculated again for the mean values without four-phonon scattering and with one isotope of each element, but is held at 0.46 W/(m K).", "By the fitted force constants, the lowest optical mode at Γ is 134 cm⁻¹, with 100% of its kinetic energy on F; and the lowest mode of the waves that double the cell, at q = (0, 1/2, 1), is 63 cm⁻¹, moving the atoms mostly perpendicular to c, with 47% of its kinetic energy on In, 34% on F and 20% on Cr. A mode can be low because its atoms are heavy, so these shares needn't show which atom is held most loosely.", "At 600 K its phonons are strongly damped. Heat then also shifts their frequencies, which is left out, and can change the value by a third or more.", "A separate calculation of its harmonic spectrum, by frozen waves, found no imaginary mode at its own wavevectors.", "The remaining notes are on the crystal's structure and ground state.", "The magnetic order is undecided, since the lowest states are too close to rank with confidence.", "The gap depends on the order: in r²SCAN+U and on the same k-points, another state, with opposed spins and no net moment, has a gap that is 0.21 eV wider."]}, "run_times": {"this_property": ["Drawing of randomly displaced supercells: 1 s on 4 vCPUs (AMD EPYC).", "r²SCAN+U single point, 114 runs (spin-polarised): from 8 s (32 atoms, 12 k-points) to 22 s (40 atoms, 12 k-points) on 16 vCPUs (AMD EPYC), summing to 22 min.", "r²SCAN+U single point, 60 runs (spin-polarised): from 14 s (24 atoms, 12 k-points) to 28 s (40 atoms, 6 k-points) on 4 vCPUs (AMD EPYC), summing to 21 min.", "PBEsol+U single point, 2 runs (8 atoms, spin-polarised): 7 s (98 k-points) and 10 s (7×7×7 k-mesh) on 4 vCPUs (AMD EPYC).", "PBEsol+U relaxation (8 atoms, 98 k-points, spin-polarised, 7 steps): 13 s on 4 vCPUs (AMD EPYC).", "PBEsol+U single point with band energies, 2 runs (8 atoms, 7×7×7 k-mesh, spin-polarised): 10 s (bands at 7 k-points) and 20 s (bands at 92 k-points) on 4 vCPUs (AMD EPYC).", "PBEsol+U DFPT permittivity and Born charges with their ground state (8 atoms, 162 k-points, further k-points of its own for the field's response, spin-polarised): 12 s on 16 vCPUs (AMD EPYC).", "phono3py and FourPhonon, phonon Boltzmann transport with three-phonon scattering and randomly sampled four-phonon processes, after a fit of force constants to given forces (8 atoms, 1,089 three-phonon q-points): 3.9 min on 16 vCPUs (AMD EPYC).", "Together these used 8.5 vCPU-hours."]}}